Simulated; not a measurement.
{"formula": "Y4PTeSe2", "space_group": "P2/m", "property": "optical response and colour of a metal", "method": {"name": "r²SCAN+rVV10", "program": "dft", "known_error": "In our tests on 21 metals, its reflectance near 633 nm missed the measured one by 4 percentage points in the median, but by 19 to 28 in copper, TiN and AuAl₂, and in an earlier test by 38 in VN."}, "notes": ["The spectrum is that of independent particles, without local fields or spin–orbit coupling. The free electrons' damping isn't calculated, but taken as 0.1 eV. The transitions between bands are smeared by 0.1 eV, and their lifetimes, which would smooth peaks and dips, are left out.", "A reflectance is a flat surface's at normal incidence, and the colour is that of its mirror reflection in daylight. They and ε are means over polarisations. The film is free-standing and has that mean ε, and the sunlight is AM1.5G. The sphere is far smaller than the wavelength, and a value for a range is a mean over photon energy. The dip is the lowest clear local minimum from 390 to 750 nm, and its place is only rough.", "The lowest plasmon is taken as the first energy at which ε₁ rises through zero with an ε₂ under 2, or under 5 if that zero is sharp. The strongest peak of energy loss can lie far higher."], "structure": {"cell": {"a": 7.08, "b": 4.089, "c": 7.263, "beta": 109.16}, "sites": [["Y", "2m", 0.2551, 0, 0.7813], ["Y", "2n", 0.238, 0.5, 0.2222], ["P", "1a", 0, 0, 0], ["Te", "1f", 0, 0.5, 0.5], ["Se", "1e", 0.5, 0.5, 0], ["Se", "1g", 0.5, 0, 0.5]], "relaxed_in": "r²SCAN+rVV10", "starting_structure": "a calculated one from the Alexandria database"}, "values": {"unscreened_plasma_energy_of_free_electrons_eV": 3.74, "least_unscreened_plasma_energy_over_polarisations_eV": 2.94, "polarisation_of_plasmon_and_onset": "in the direction in which the crystal conducts best", "lowest_plasmon_eV": 2.13, "interband_onset_eV": null, "width_of_clear_window_above_plasmon_eV": 0.0, "reflectance_percent": {"450 nm": 19, "550 nm": 17, "633 nm": 44, "650 nm": 49}, "permittivity_at_633_nm": {"ε1": -1.8, "ε2": 4.6}, "dip_in_reflectance": {"wavelength_nm": 530, "reflectance_percent": 16}, "interband_ε2": {"0.5 eV": 58, "0.75 eV": 13, "1 eV": 5.7, "1.25 eV": 7.1, "1.5 eV": 15, "2 eV": 4.1, "3 eV": 3.8, "5 eV": 8.5}, "plasmonic_quality_−ε1/ε2_at_633_nm": 0.4, "colour_CIELAB": {"L*": 55, "a*": 24, "b*": 7, "C*": 25}, "sunlight_absorbed_by_an_opaque_piece_percent": 51, "daylight_through_a_10_nm_film_percent": 69, "width_of_hyperbolic_range_eV": 0.5, "absorption_of_a_small_sphere_in_water_um2_per_um3": {"400 to 700 nm": 24, "700 to 1350 nm": 12}, "mean_interband_ε2_from_800_to_2500_nm": 14}, "ground_state": {"method": "r²SCAN+rVV10", "program": "dft", "energy_above_hull_meV_per_atom": 42, "magnetic_order": "none"}, "notes_on_the_results": {"notes": ["The free electrons' plasma energy is 3.74 eV (4.1 along a, 4.1 along b and 2.9 perpendicular to the ab plane). The plasmon is given for light polarised in the direction in which the crystal conducts best. With the transitions between bands, the lowest plasmon lies at 2.13 eV, where that polarisation's ε₁ rises through zero and ε₂, with the free electrons' part, is 2.0. With such a loss a zero counts only if its width is under a fifth of its energy, and this one's width is 0.41 eV.", "Up to 8 eV, the mean ε₂ of the transitions between bands has local peaks of 16 at 1.4 eV and 8.7 at 5.3 eV. For light polarised in the direction in which the crystal conducts best, the ε₂ of the transitions between bands is already over 1 at 0.3 eV, the lowest energy that is looked at, so no onset is given. It is over 1 at the plasmon, so no clear window, in which it would stay under 1, opens there.", "At 633 nm, depending on the polarisation, the reflectance runs from 43 to 46%, a contrast of 3 points.", "Between 0.5 and 5 eV, a small sphere of it in water absorbs with its most prominent peak at 1.87 eV, where its cross-section for each volume is 51 μm² per μm³ and ε is −2.8 + 2.8i for the polarisation that absorbs most. The sphere's plasmon needs ε₁ near −3.5 and a small ε₂.", "From 0.84 eV to 1.34 eV the crystal is hyperbolic: ε₁ is negative for one polarisation and positive for another, and in both larger in size than ε₂. The loss matters least at 1.04 eV, where ε is −22 + 6.3i along b and 13 + 4.0i perpendicular to the ab plane. Its lower end is set by the positive ε₁, and just beyond it ε is 3.8 + 3.9i perpendicular to the ab plane. Its upper end is set by the positive ε₁, and just beyond it ε is 24 + 26i nearly perpendicular to the ab plane."]}, "run_times": {"this_property": ["r²SCAN+rVV10 single point with independent-particle optics (8 atoms, 324 k-points, 125 bands, k·p interpolation between the k-points): 50 s on 16 vCPUs (AMD EPYC)."]}}